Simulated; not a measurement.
{"formula": "RbLuO2", "space_group": "R-3m", "property": "point defect", "of": {"defect": "F on O's site"}, "method": {"name": "HSE06 supercell at one k-point, with the atoms held where r²SCAN left them after a search in PBEsol, and corrected for its size", "program": "VASP 6.6.1, with our DFT code for the band gap and the permittivities, and pydefect 0.10.1 for the correction"}, "notes": ["Charges from +1 to −1 were calculated, in a supercell of 48 atoms whose images lie 9.6 Å apart. There, at one mean-value k-point, away from Γ, VASP relaxed nine defect structures with PBEsol, and then, with r²SCAN, the best at each charge that the defect held. A relaxation stops, often at its first step in the second functional, once it is predicted to gain under 4 meV more in the first or 8 meV in the second, and that gain is counted. One that runs out of steps may have up to 50 meV left. The size correction (after Kumagai and Oba) uses a static permittivity of 9.8 to 16.7 by axis.", "Only the nearest neighbours are listed, so longer bonds may be left out.", "The remaining notes are on the crystal's structure and ground state.", "The gap in r²SCAN is typically 20 to 30% too narrow, by our tests."], "caution": "Some of these results are doubtful; see the notes after them.", "structure": {"cell": {"a": 3.4, "c": 19.464}, "sites": [["Rb", "3a", 0, 0, 0], ["Lu", "3b", 0, 0, 0.5], ["O", "6c", 0, 0, 0.2246]], "relaxed_in": "r²SCAN", "starting_structure": "a measured one from the Crystallography Open Database"}, "values": {"host_band_gap_eV": 5.02, "stable_charges": [1, 0], "further_charges_may_be_stable": true, "transition_levels": [{"charges": "+1/0", "above_valence_band_eV": 4.98, "below_conduction_band_eV": 0.04, "kind": "shallow donor"}]}, "ground_state": {"method": "r²SCAN", "program": "our DFT code", "energy_above_hull_meV_per_atom": 0, "magnetic_order": "none"}, "notes_on_the_results": {"notes": ["VASP then ran HSE06 on two of the defect's structures and on the perfect cell, with the atoms held. Those are the states that were stable in r²SCAN or might become so, and the hybrid hasn't tested any other charge. The valence-band top is the perfect cell's highest level, moved by r²SCAN's step from its k-point to the true top, and the gap of 5.0 eV is HSE06's by our DFT code.", "As the Fermi level rises through the gap, the defect's charge goes from +1 to 0. (+1/0) is shallow: no deeper state of its electron was found, and a hydrogen-like model with a calculated band mass of 0.55 free-electron masses binds it by roughly 0.038 eV. No negative state was found to be stable in the gap.", "Counting from the valence-band top, the study from r²SCAN's energies, in the same gap, has (+1/0) shallow, about 0.038 eV from the conduction-band bottom by a hydrogen-like model.", "At a charge of +1, it has 3 Lu at 2.44 Å and 3 Rb at 2.87 Å, where O had 3 Lu at 2.26 Å and 3 Rb at 2.89 Å.", "In HSE06 some of the charge is in a band at a charge of 0, so that state is left out.", "At a charge of −1 the extra electrons spread widely from each of the search's usual starting structures that settled in PBEsol, whose conduction band lies too low. So three distorted starting structures were relaxed again at a k-point where that band lies 0.33 eV higher. None gave a settled structure with those electrons localised in the gap. A DX centre isn't ruled out.", "These further numbers aren't settled. A state at a charge of 0 isn't counted, since some of the charge is in a band. If it is counted, then by HSE06's own states, at +1 and 0, (+1/0) lies 0.01 eV inside the conduction band. The energy of so spread an electron depends on the cell. At its one k-point, the perfect crystal's lowest empty level lies 0.35 eV above the conduction-band bottom, and the electron gains up to 0.17 eV by exchange with itself.", "A shallow level's depth isn't the hybrid's own, since the model takes its mass and permittivity from the study in r²SCAN. HSE06 often makes so wide a gap too narrow, by a few tenths of an eV or, in the widest, by over 2 eV, so levels may lie further from one edge or both than is given, and one just inside the true gap may be missed.", "Another form of this crystal is 2 meV per atom lower, so this one may be unstable to a distortion that this supercell can't hold."], "on_the_method": {"known_error": "Twenty donors' levels were 0.13 eV from measured ones on average, but the eight deeper than 0.1 eV were 0.3 off and the worst 1.2."}}, "run_times": {"this_property": ["Our DFT code, r²SCAN single point (4 atoms, 196 k-points): 6 s on 4 vCPUs (Intel Xeon).", "Our DFT code, HSE06 single point with band energies (4 atoms, 100 k-points, bands at 1 k-point): 11 s on 16 vCPUs (Intel Xeon).", "Our DFT code, r²SCAN single point with band energies (4 atoms, 432 k-points, bands at 4 k-points): 5 s on 4 vCPUs (Intel Xeon).", "Our DFT code, r²SCAN DFPT Γ-point phonons, permittivity and Born charges with their ground state (4 atoms, 196 k-points, further k-points of its own for the field's response): 21 s on 4 vCPUs (AMD EPYC).", "pydefect, finite-size charge corrections, 9 runs: 1 to 2 s each on 4 vCPUs, summing to 15 s.", "Its runs, timed or not, include those on the perfect crystal, and the semilocal search for the defect's structures."]}}